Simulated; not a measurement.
{"property": "adsorption energy", "adsorbate": "AlCl3", "adsorbate_name": "aluminium trichloride", "adsorbate_formula": "AlCl3", "surface": "bare cubic TaN(100), distorted", "series": ["Adsorption of the methylaluminium chlorides on bare cubic TaN(100), distorted, changing the number of Cl", "Adsorption of compounds of Al on bare cubic TaN(100), distorted, changing the ligands", "Adsorption of the compounds MCl3 on bare cubic TaN(100), distorted, changing the central atom M", "Adsorption of AlCl3 on the bare (100) faces of cubic nitrides and carbides, changing the compound"], "definition": "The energy of the slab with one adsorbate, less those of the relaxed clean slab and the free adsorbate, so that a negative one means binding. It has no zero-point, thermal or spin–orbit term.", "method": "Plane-wave PAW DFT, with a dipole correction and Gaussian smearing of 0.2 eV, extrapolated to none. r²SCAN+rVV10 relaxed the slabs at a cutoff of 570 eV with a Γ-centred 3×3 mesh. rev-vdW-DF2 and vdW-DF2 each relaxed the lowest structure and its references again, with no search of its own (so a looser form may be lower in it) and with the slab scaled to its own lattice, at 510 eV (570 for vdW-DF2). The free adsorbate is in a box, at Γ with 0.01 eV of smearing. The DFT code's cutoffs are the middle of a smooth edge, and its single points have its search for lower electronic states. The slab's runs have no spin.", "slab": "The slab was cut from the bulk crystal, with 3 atomic layers. The lowest is held at the bulk's places. The best arrangements from annealing with the learned potential PET-MAD-S were at most 0.01 eV lower in DFT. Its cell has 48 Ta and 48 N, and one adsorbate on one side, which is 0.65 per nm².", "search": "The learned potential PET-MAD with D3 and another learned potential proposed poses from 208 starts and 48 further moves. DFT took a few steps in 8 trials, and went on to relax 3. The search was for the whole molecule, and didn't look for its reactions, whose products may lie much lower. Starts were put in contact, so a barrier may lie between the gas and a structure here.", "known_errors": "Against 5 measured energies of small molecules on RuO₂, IrO₂ and TiN, r²SCAN+rVV10 failed our check. It missed them by 0.47 eV on average (41% of their mean), mostly binding too strongly. The other methods' errors in the energies were 31% in rev-vdW-DF2, 17% in vdW-DF2 and 36% in RPBE. None of those adsorbates had Al or Cl. Against the RPA on its own structures, on Cu, Ru, Mo and TiN, r²SCAN+rVV10 bound molecules more strongly by 0.42 eV on average (44%, in 38 cases), and atoms and radicals by 0.45 eV (12%, in 17). rev-vdW-DF2 did so by 21% and 13%. In 70 random cases, two searches that were at least as thorough as this one differed by over 0.05 eV in five (by up to 1.2 eV, or about 50%), and in a sixth only one of them found a minimum with the molecule whole. So a lower structure is missed in a few per cent or more. In 25 cases, 1.3 to 2 times the area moved the energy by 0.02 eV on average (1%), and 0.19 at most. On ten metallic faces two more held layers moved CO's and O's energies by 0.06 eV on average (2%), and by 0.13 at most. ", "notes": ["Real cubic TaN has vacancies. This perfect, thin slab distorts, which lifts one top N in four and lowers the energy by about 0.17 eV for each top Ta. That pattern is this cell's, not a measured one, and an adsorbate can change it.", "The energies count from a single molecule, but its vapour can be largely dimers or larger clusters, from which it would bind less strongly.", "The energies here count from a higher, metastable form."], "adsorption_energy_eV": {"r²SCAN+rVV10": -3.39, "rev-vdW-DF2": -2.98, "vdW-DF2": null}, "why_null": {"vdW-DF2": "In that functional the slab distorted far from the adsorbate, so its energy isn't that of binding alone."}, "agreement": "The 2 functionals agree on the sign. They span 0.41 eV, or 12% of r²SCAN+rVV10's value.", "the_same_from_half_of_Al2Cl6_eV": {"r²SCAN+rVV10": -2.67, "rev-vdW-DF2": -2.35, "vdW-DF2": null}, "log10_of_the_desorption_rate_per_s": {"about": "Only an estimate, which takes the binding energy for the barrier. Its prefactor of 1e16 per second is assumed, and could be off by two or three powers of ten. Each 0.1 eV of error in the energy is about another, and r²SCAN+rVV10 mostly binds too strongly, so the true rate is probably higher, and may lie outside the range. A reaction may come first.", "150 °C": {"r²SCAN+rVV10": -24, "range_over_the_functionals": [-24, -19]}, "300 °C": {"r²SCAN+rVV10": -14, "range_over_the_functionals": [-14, -10]}}, "in_r²SCAN+rVV10": {"geometry": {"about": "A bond here is a distance within 0.4 Å of the sum of two covalent radii, or 0.3 Å with H.", "binding": "Its Al is bonded to 1 N of the surface; 2 of its Cl are each bonded to 1 Ta of the surface.", "bonds_to_the_surface": {"adsorbate Al (which had bonds to 3 Cl) to surface N (which had bonds to 5 Ta)": {"ang": [1.83], "bond_index_ICOBI": [0.69]}, "adsorbate Cl (which had bonds to 1 Al) to surface Ta (which had 5 N among its neighbours)": {"ang": [2.65, 2.65], "bond_index_ICOBI": [0.35, 0.35]}}, "height_of_its_lowest_Cl_over_the_outermost_N_ang": 2.16, "its_most_changed_bonds_free_and_adsorbed_ang": {"Al–Cl": [[2.066, 2.205], [2.066, 2.205], [2.066, 2.095]]}, "angles_free_and_adsorbed_deg": {"at its bonded Al": [[120.0, 120.0, 120.0], [103.8, 114.3, 114.3]]}, "largest_move_in_the_slab_but_for_H_ang": {"N": 0.7}, "shortest_distance_to_its_periodic_images_ang": 8.94}, "parts_of_the_energy_eV": {"straining_the_slab": 0.6, "straining_the_adsorbate": 0.96, "joining_the_two_in_those_shapes": -4.95}, "rVV10's_term_within_the_whole_eV": -0.45, "bader_charges_e": {"net_on_the_adsorbate's_atoms": 0.04, "at_its_closest_bonds_before_and_after": {"adsorbate Al (which had bonds to 3 Cl)": [2.44, 2.47], "surface N (which had bonds to 5 Ta)": [-1.76, -1.93], "adsorbate Cl (which had bonds to 1 Al)": [-0.81, -0.8], "surface Ta (which had 5 N among its neighbours)": [1.82, 1.76]}}, "dipole_of_the_free_adsorbate_debye": 0.0, "work_function_clean_and_covered_eV": [3.35, 3.84], "d_band_centre_of_the_clean_site_from_the_fermi_level_eV": {"Ta": 0.56}, "vibrations": {"about": "Harmonic and unscaled. The slab is fixed but for atoms bonded to the adsorbate (unless 6.5 or more times as heavy as their partner), so some modes are partly the slab's. The zero-point change is with all of it fixed. The adsorbed list has only modes with over 12% of their kinetic energy on the adsorbate, so it may lack the Al–N stretching against the surface, in which mostly the slab's lighter atom moves. Modes against the surface are rough, and those under 100 cm⁻¹ aren't listed.", "free_per_cm": [626, 624, 385, 200, 146, 145], "adsorbed_per_cm": [780, 550, 433, 407, 395, 249, 193, 185, 165, 162, 144, 139, 113, 111], "change_of_zero_point_energy_on_adsorption_eV": 0.04}, "other_relaxed_structures": [{"binding": "3 of its Cl are each bonded to 1 Ta of the surface; its Al is bonded to 1 N of the surface.", "closest_bonds": ["adsorbate Cl (which had bonds to 1 Al) to surface Ta (which had 5 N among its neighbours), 2.63 Å", "adsorbate Al (which had bonds to 3 Cl) to surface N (which had bonds to 5 Ta), 1.85 Å"], "energy_from_the_same_zero_eV": -3.18}], "structure": {"about": "In Å, from the slab's nearest atom, with z along the outward normal.", "cell_ang": [[12.409, 0.0, 0.0], [0.0, 12.409, 0.0], [0.0, 0.0, 26.0]], "adsorbate": ["Al 0.54 0.00 1.75", "Cl 1.90 1.74 1.71", "Cl -0.81 0.00 3.35", "Cl 1.90 -1.74 1.71"], "nearest_atoms_of_the_slab": ["N 0.00 0.00 0.00", "Ta 1.60 1.52 -0.92", "Ta 1.60 -1.52 -0.92", "N 3.24 3.10 -0.92", "N 3.24 -3.10 -0.92", "N 0.07 -3.11 -0.62", "N 0.07 3.11 -0.62", "N 3.28 0.00 -0.86", "Ta -1.30 1.47 -0.97", "Ta -1.30 -1.46 -0.97"]}}, "as_the_other_functionals_relaxed_it": {"rev-vdW-DF2": {"lattice_longer_by_percent": 0.4, "binding": "2 of its Cl are each bonded to 1 Ta of the surface; its Al is bonded to 1 N of the surface.", "bond_from_its_Cl_to_Ta_ang": 2.64}}, "orbital_levels_from_the_vacuum_eV": {"about": "An empty level within 1.2 eV of the vacuum is left out.", "r²SCAN+rVV10": {"free_adsorbate": {"highest_filled": -8.32, "lowest_empty": -1.8}}}, "runs_below": "They are those on the slab with its adsorbate, and any that ran out of memory. The references' had like inputs, and are left out with their warnings. The first steps were stopped after six on purpose, which the DFT code can call a failure.", "run_times": ["run in the DFT code that needed more memory, 14 runs: 126 to 398 s each on 8 vCPUs (AMD EPYC, Intel Xeon).", "relaxations with a learned potential, and not DFT (100 atoms): 27 s on one shared H100.", "search for poses with the learned potential PET-MAD-S 1.6.0 and D3 (100 atoms): 829 s on 16 vCPUs (AMD EPYC).", "r²SCAN+rVV10 first steps from several poses in the DFT code, 2 runs (100 atoms): 2,089 to 2,527 s each on 16 vCPUs (AMD EPYC).", "r²SCAN+rVV10 relaxation, 3 runs (100 atoms): 418 to 717 s each on 16 vCPUs (AMD EPYC).", "r²SCAN+rVV10 forces at displaced structures, for vibrations, in the DFT code (100 atoms): 8,526 s on 16 vCPUs (AMD EPYC).", "r²SCAN+rVV10 single point, 2 runs (100 atoms): 663 to 1,065 s each on 16 vCPUs (AMD EPYC).", "rev-vdW-DF2 relaxation (100 atoms): 458 s on 16 vCPUs (AMD EPYC).", "rev-vdW-DF2 single point (100 atoms): 152 s on 16 vCPUs (AMD EPYC).", "vdW-DF2 relaxation (100 atoms): 887 s on 16 vCPUs (AMD EPYC).", "vdW-DF2 single point (100 atoms): 198 s on 16 vCPUs (AMD EPYC)."]}